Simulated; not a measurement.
{"formula": "KMnBr3", "space_group": "Pnma", "property": "lattice thermal conductivity", "of": {"temperature_K": 300}, "method": {"name": "the phonons' Boltzmann equation with three-phonon, four-phonon and isotope scattering but none by spins, and wave-like tunnelling between branches, on forces from r²SCAN+U+rVV10", "program": "The DFT code, phono3py 4.13 and FourPhonon 1.3, with our own scripts for the force constants", "known_error": "In our test of r²SCAN near 300 K on 7 crystals with such strongly damped phonons, it was typically a factor of 1.4 from the measured value, and mostly too low. None of those was a metal or a magnet, or held hydrogen."}, "notes": ["The crystal is taken as perfectly ordered, and any mixing of its elements on one kind of site, as in a solid solution, would usually lower the conductivity, and greatly if their masses differ widely.", "The conductivity is a mean over directions, for the perfect lattice as it is at 0 K, whether or not that survives to this temperature.", "The force constants were fitted to the forces in 70 randomly displaced supercells, with Born charges found by perturbation theory with PBEsol+U, on the crystal as relaxed in that, with a U of 3.9 eV on Mn.", "The forces are those of the antiferromagnetic state that was calculated, at 0 K. Heat that the spins carry is left out, and so is their scattering of phonons. That scattering would lower the lattice's part, above all where the spins are disordered. In our test at 300 K, MnF₂, MnO and MnTe, and NiO and Fe₂O₃ with a U, came out at 0.7 to 1.4 times their measured conductivities, but Cr₂O₃ at 3.4 times.", "The strongest bonds set the cubic forces' share, which says little of a loosely held atom.", "The carriers' medians are weighted by the heat that each mode carries, and that of the free path needn't be the product of the other two. These medians follow whichever modes still carry the heat, so more scattering can raise them.", "The carriers' speed along a direction is only its part that way, and the figures that name no direction are of the mean.", "Branches are counted from the lowest at each wavevector.", "The phonons' mesh has 315 wavevectors, and a listed mode's share of the heat is that of all its equivalent wavevectors together. The modes nearest Γ also stand for the longer waves that the mesh misses, so their shares, and those of the lowest frequencies, depend on the mesh.", "Tunnelling between branches is in the conductivity, and is left out of the shares of the heat and of the medians.", "An element's sites are numbered in the order in which the structure lists them.", "The heat capacity and the diffusivity too are the vibrations' alone.", "Wavevectors q are in the reciprocal axes of the conventional cell.", "The remaining notes are on the crystal's structure and ground state.", "In our tests on five chlorides and bromides, the gap in r²SCAN with a U was up to 1.5 eV too narrow.", "r²SCAN+U+rVV10 can choose the wrong magnetic order, or give one to a crystal that really has none."], "caution": "Some of these results are doubtful; see the notes after them.", "structure": {"cell": {"a": 9.228, "b": 4.044, "c": 15.025}, "sites": [["K", "4c", 0.0662, 0.25, 0.1754], ["Mn", "4c", 0.3347, 0.25, 0.9445], ["Br", "4c", 0.2145, 0.25, 0.7892], ["Br", "4c", 0.3315, 0.25, 0.5078], ["Br", "4c", 0.4774, 0.25, 0.1033]], "relaxed_in": "r²SCAN+U+rVV10 (U = 1.7 eV on Mn)", "starting_structure": "a calculated one from the Materials Project"}, "values": {"conductivity_W_per_m_K": 0.88, "conductivity_by_axis_W_per_m_K": {"a": 0.64, "b": 1.4, "c": 0.56}, "isotopically_pure_conductivity_W_per_m_K": 0.88, "conductivity_in_100_nm_grains_W_per_m_K": 0.78, "conductivity_by_axis_within_one_100_nm_grain_W_per_m_K": {"a": 0.56, "b": 1.3, "c": 0.49}, "frequency_below_which_heat_is_carried_in_100_nm_grains_cm-1": {"50%": 41, "90%": 107}, "percent_of_heat_by_the_lowest_three_branches_in_100_nm_grains": 47, "lattice_thermal_diffusivity_mm2_per_s": 0.61, "isochoric_heat_capacity_MJ_per_m3_K": 1.44, "heat_carriers": {"median_free_path_nm": 7.1, "median_speed_km_per_s": 1.5, "median_lifetime_ps": 4.4, "percent_of_heat_capacity_that_carries_half_the_heat": 1.5}, "heat_carriers_along_the_best_direction": {"median_speed_km_per_s": 1.3, "median_lifetime_ps": 3.2, "percent_of_heat_capacity_that_carries_half_the_heat": 2.2}, "heat_carriers_along_the_worst_direction": {"median_speed_km_per_s": 1.4, "median_lifetime_ps": 8.2, "percent_of_heat_capacity_that_carries_half_the_heat": 0.23}, "frequency_below_which_heat_is_carried_cm-1": {"50%": 34, "90%": 98}, "percent_of_heat_by_frequency_cm-1": {"0 to 20": 27, "20 to 40": 29, "40 to 60": 19, "60 to 80": 10, "80 to 100": 5, "100 to 120": 3, "120 to 140": 2, "over 140": 5}, "percent_of_heat_by_branch": {"1": 22, "2": 16, "3": 15, "4": 6, "5": 8, "6": 3, "7 to 60": 29}, "modes_that_carry_the_most_heat": [{"branch": 1, "at": "q = (1/7, 1/15, 0)", "equivalent_wavevectors": 4, "frequency_cm-1": 12, "speed_km_per_s": 1.6, "lifetime_ps": 57, "percent_of_heat": 3.1}, {"branch": 3, "at": "q = (0, 1/15, 0)", "equivalent_wavevectors": 2, "frequency_cm-1": 19, "speed_km_per_s": 3.4, "lifetime_ps": 23, "percent_of_heat": 3.0}, {"branch": 3, "at": "q = (1/7, 0, 0)", "equivalent_wavevectors": 2, "frequency_cm-1": 14, "speed_km_per_s": 2.8, "lifetime_ps": 38, "percent_of_heat": 3.0}, {"branch": 1, "at": "q = (1/7, 1/15, 1/3)", "equivalent_wavevectors": 8, "frequency_cm-1": 17, "speed_km_per_s": 1.7, "lifetime_ps": 15, "percent_of_heat": 1.9}, {"branch": 5, "at": "q = (1/7, 1/15, 1/3)", "equivalent_wavevectors": 8, "frequency_cm-1": 34, "speed_km_per_s": 2.9, "lifetime_ps": 5.3, "percent_of_heat": 1.9}, {"branch": 5, "at": "q = (0, 1/15, 1/3)", "equivalent_wavevectors": 4, "frequency_cm-1": 30, "speed_km_per_s": 3.0, "lifetime_ps": 8.0, "percent_of_heat": 1.8}, {"branch": 2, "at": "q = (1/7, 1/15, 1/3)", "equivalent_wavevectors": 8, "frequency_cm-1": 20, "speed_km_per_s": 1.8, "lifetime_ps": 12, "percent_of_heat": 1.7}, {"branch": 4, "at": "q = (1/7, 0, 1/3)", "equivalent_wavevectors": 4, "frequency_cm-1": 28, "speed_km_per_s": 2.8, "lifetime_ps": 8.4, "percent_of_heat": 1.7}], "heat_capacity_weighted_anharmonic_linewidth_percent_of_frequency": 4.7, "cubic_forces_at_classical_thermal_displacements_percent_of_harmonic": 26, "four_phonon_percent_of_heat_carrying_phonons_scattering": 11, "tunnelling_percent_of_conductivity": 24}, "ground_state": {"method": "r²SCAN+U+rVV10", "program": "dft", "energy_above_hull_meV_per_atom": 0, "magnetic_order": "antiferromagnetic"}, "notes_on_the_results": {"notes": ["The conductivity would be 10% higher without four-phonon scattering, and unchanged in the relaxation-time approximation.", "Our own correction for the longest sound waves, which phono3py's mesh samples poorly, gives 9% of the conductivity.", "The grains' walls are taken to scatter every phonon. The conductivity in grains includes 0.21 W/(m K) of tunnelling, which was calculated again with the walls' scattering added to the modes' widths. The values by axis within one grain include tunnelling.", "Tunnelling isn't calculated again for the mean values without four-phonon scattering and with one isotope of each element, but is held at 0.21 W/(m K).", "By the fitted force constants, the lowest optical mode at Γ is 32 cm⁻¹, moving the atoms mostly along a, with 77% of its kinetic energy on Br (38% on Br2 and 31% on Br3) and 21% on Mn; and the lowest mode of the waves that double the cell, at q = (0, 0, 1/2), is 19 cm⁻¹, moving the atoms mostly along a, with 72% of its kinetic energy on Br (25% on Br2 and 24% on Br1), 16% on Mn and 12% on K. Under 40 cm⁻¹ the fit can be off by tens of cm⁻¹, and can hide a weak instability. A mode can be low because its atoms are heavy, so these shares needn't show which atom is held most loosely.", "At 300 K its phonons are strongly damped. Heat then also shifts their frequencies, which is left out, and can change the value by a third or more.", "A separate calculation of its harmonic spectrum, by frozen waves, found no imaginary mode at its own wavevectors.", "The remaining notes are on the crystal's structure and ground state.", "Learned potentials relaxed some other structures of this formula and put them higher, and DFT didn't calculate them, so one may still be lower."]}, "run_times": {"this_property": ["Drawing of randomly displaced supercells: 1 s on 4 vCPUs (AMD EPYC).", "r²SCAN+U+rVV10 single point, 74 runs (spin-polarised): from 8 s (60 atoms, 2 k-points) to 50 s (100 atoms, 4 k-points) on 16 vCPUs (AMD EPYC), summing to 26 min.", "PBEsol+U single point (20 atoms, 16 k-points, spin-polarised): 16 s on 4 vCPUs (AMD EPYC).", "PBEsol+U single point (20 atoms, 72 k-points, spin-polarised): 17 s on 16 vCPUs (AMD EPYC).", "PBEsol+U relaxation (20 atoms, 16 k-points, spin-polarised, 5 steps): 9 s on 16 vCPUs (AMD EPYC).", "PBEsol+U single point with band energies, 4 runs (20 atoms, 72 k-points, spin-polarised): from 13 s (bands at 10 k-points) to 25 s (bands at 35 k-points) on 16 vCPUs (AMD EPYC), summing to 79 s.", "PBEsol+U DFPT permittivity and Born charges with their ground state (20 atoms, 16 k-points, further k-points of its own for the field's response, spin-polarised): 50 s on 16 vCPUs (AMD EPYC).", "phono3py and FourPhonon, phonon Boltzmann transport with three-phonon scattering and randomly sampled four-phonon processes, after a fit of force constants to given forces (20 atoms, 315 three-phonon q-points): 3.1 min on 16 vCPUs (AMD EPYC).", "Together these used 8.3 vCPU-hours."]}}